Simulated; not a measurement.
{"material": "amorphous SiO₂/largely crystalline HfO₂ with an oxide layer of 50% Bi and 50% Rb", "family": "dipole layers between amorphous silica and largely crystalline hafnia", "design": {"dopant": "Rb", "codopant": "Bi", "share": 50}, "added_cations_1e14_per_cm2": {"Bi": 3.63, "Rb": 3.63}, "method": "Learned potentials made this structure. NEP89 quenched the two films, and PET-MAD relaxed them, and then, with every mass set to 25 u, melted the middle of the stack at 5000 K, held it at 3200 K for 4.5 ps, cooled it to 1400 K in 9 ps and then to 100 K, and relaxed it. r²SCAN at 500 eV (PAW, Γ point, dipole correction) then relaxed it for up to 12 steps, towards 0.12 eV/Å. Atoms tagged 0 stayed where the potentials put them, and those tagged 2 moved as one body. The undoped stacks' and crystalline oxides' values were calculated beforehand in the DFT code, with the same PAW files. A threshold shift is the vacuum step of a blank, which is the same stack with a layer of HfO₂, less this stack's.", "check_against_measurements": "This method missed its check: for six elements, differences between mean shifts were 0.32 V off, where 0.25 was allowed and predicting no change gives 0.44. That supports a large change's direction, and not its size. The other quantities are unchecked. No measured shift was compared for Bi. No measured shift was compared for Rb.", "limits": "There is no silicon channel, gate metal or fixed charge, and the layer was put at the interface by hand. The potentials have no explicit long-range electrostatics. PET-MAD's energies favour large dipoles more than r²SCAN's do, so it probably exaggerates differences between layers. The slab's free faces can set its gap. The melt's height is fixed by an assumed volume for each oxide, which the added thickness mostly repeats.", "note": "This is one small glass. Its step scatters from glass to glass by 0.6 to 1.2 V, depending on the layer, so only the mean of many is a prediction. A state's shares are as the DFT code divides it among the atoms, and another division would give other shares.", "zero_of_the_shifts": "The blank only adds HfO₂ to HfO₂, which should shift nothing, yet its vacuum step lies 0.26 ± 0.05 V from that of the stack with no layer, for an unknown cause. So the zero of these shifts is unsure by about that much, and those from the blank were mostly more negative than the measured ones.", "threshold_shift_of_all_cells_V": {"mean": -1.422, "standard_error": 0.084, "cells": 125, "mean_from_the_stack_with_no_layer": -1.171}, "r2SCAN": {"vacuum_step_hafnia_less_silica_eV": -0.294, "slab_gap_eV": 3.094, "highest_filled_state_shares": {"Si": 0.0, "O": 0.95, "Hf": 0.05, "Rb": 0.0, "Bi": 0.0}, "lowest_empty_state_shares": {"Si": 0.02, "O": 0.42, "Hf": 0.03, "Rb": 0.07, "Bi": 0.46}, "threshold_shift_V": -1.619, "largest_force_left_eV_per_angstrom": 0.098, "dopants": {"Bi": {"effective_coordination_number": 3.16, "oxygen_bond_angstrom": 2.114, "share_of_its_oxygens_on_Si": 0.42, "share_of_its_oxygens_on_Hf": 0.58}, "Rb": {"effective_coordination_number": 5.5, "oxygen_bond_angstrom": 2.893, "share_of_its_oxygens_on_Si": 0.33, "share_of_its_oxygens_on_Hf": 0.67}}, "Si_O_Si_bridges": 46, "oxygens_on_one_Si": 5, "O_O_bonds": 0}, "structure_from_the_learned_potentials": {"cell_angstrom": [10.5, 10.5, 30.0], "elements": "Si Si O O O O Si Si O Si Si Si O O Si O O O O O Si Si Si O Si Si O O Si Si O Si O O O O O Si Si O O O O O O O O O O O Si O Si O O O Si O O O Si O O O O O O O O Si Si O O O O O O O O Hf Hf O Hf Hf O O Hf O O Hf Hf O O O Hf O O O O O O O Hf O O Hf Hf Hf Hf O O Hf Hf O O O Hf Hf O O O O O O Hf O O Hf Hf O O O O Hf O O Hf O O O Hf O Hf O O Rb Bi Bi O O O Bi Rb Rb Rb O O O Bi O", "tags": "0101000101110111110101010110000011101111000110111011010110100001100110101222221122222221122112121212111111122221122122211121221212122111112211111111111111111111", "positions_angstrom": [[0.085, 1.847, 6.505], [1.056, 8.161, 9.526], [5.733, 1.923, 9.168], [1.652, 2.198, 11.555], [9.48, 2.924, 5.874], [9.494, 8.159, 6.445], [8.336, 3.964, 6.501], [0.751, 8.749, 12.404], [6.788, 7.422, 6.216], [3.298, 2.19, 11.462], [6.75, 1.785, 10.411], [5.648, 0.034, 12.268], [6.843, 3.628, 5.926], [3.418, 7.096, 12.072], [4.816, 7.631, 11.458], [3.915, 3.078, 12.709], [5.938, 6.543, 11.909], [9.84, 9.513, 12.733], [8.656, 5.58, 6.397], [8.097, 7.484, 13.06], [0.212, 9.227, 6.796], [0.512, 3.37, 11.478], [4.4, 2.756, 8.773], [9.833, 3.064, 12.582], [8.275, 7.118, 6.877], [8.792, 7.289, 9.93], [1.296, 9.006, 10.9], [4.267, 8.167, 5.434], [3.259, 9.254, 6.184], [3.869, 7.798, 8.552], [1.657, 8.867, 6.073], [5.261, 3.991, 6.187], [8.65, 3.274, 14.88], [8.242, 6.037, 10.786], [0.408, 7.177, 12.52], [4.216, 2.88, 5.562], [4.998, 9.008, 12.346], [5.467, 2.719, 13.107], [7.502, 6.227, 12.208], [3.604, 3.101, 10.123], [1.594, 2.156, 5.956], [10.28, 0.24, 6.309], [2.362, 7.375, 8.98], [4.794, 7.913, 9.884], [1.79, 9.144, 13.593], [8.092, 7.309, 8.497], [8.289, 1.863, 9.889], [4.082, 0.781, 11.543], [6.396, 2.786, 11.708], [3.715, 9.208, 7.755], [9.1, 4.098, 13.616], [8.384, 8.641, 10.76], [5.203, 6.975, 6.113], [7.808, 4.897, 13.038], [8.313, 3.641, 8.082], [7.239, 9.934, 13.027], [8.324, 8.966, 12.371], [0.012, 2.103, 8.107], [10.382, 7.079, 9.758], [4.516, 6.73, 7.553], [3.172, 1.799, 6.233], [5.078, 5.465, 5.488], [3.427, 1.845, 7.844], [1.242, 4.75, 11.965], [10.247, 3.551, 10.072], [3.462, 0.288, 5.677], [4.916, 3.97, 7.8], [5.565, 1.121, 13.534], [6.506, 0.283, 10.911], [9.313, 2.744, 8.975], [0.942, 5.801, 13.157], [0.502, 9.185, 8.415], [0.022, 0.751, 18.814], [4.265, 4.241, 22.753], [1.788, 2.485, 24.511], [4.597, 5.99, 24.565], [9.847, 2.483, 24.566], [1.789, 5.988, 24.512], [4.191, 2.571, 16.977], [9.387, 5.922, 19.314], [3.154, 9.487, 23.038], [7.037, 9.489, 24.51], [5.742, 7.736, 24.14], [0.491, 4.232, 24.141], [4.265, 0.738, 22.754], [1.737, 7.738, 22.552], [0.49, 7.734, 24.139], [0.368, 9.501, 20.605], [5.278, 0.62, 18.843], [0.493, 0.733, 24.141], [8.405, 9.486, 23.038], [0.36, 5.953, 20.73], [5.553, 6.021, 20.575], [9.517, 0.735, 22.753], [4.126, 2.476, 19.079], [6.988, 7.734, 22.552], [5.28, 7.847, 18.796], [1.788, 9.486, 24.511], [8.015, 0.679, 19.002], [7.039, 5.989, 24.512], [8.9, 2.538, 17.259], [10.45, 7.677, 18.951], [6.613, 4.231, 20.47], [5.29, 4.222, 18.9], [5.57, 2.44, 20.604], [1.456, 7.706, 20.42], [1.502, 4.224, 20.409], [3.154, 5.99, 23.038], [5.74, 0.736, 24.14], [4.596, 9.486, 24.565], [7.035, 2.486, 24.51], [4.076, 9.48, 19.319], [9.371, 9.544, 19.164], [9.848, 5.984, 24.563], [1.737, 4.237, 22.555], [5.533, 9.47, 20.771], [8.404, 2.484, 23.039], [8.405, 5.984, 23.038], [4.594, 2.49, 24.566], [8.917, 5.981, 17.048], [2.888, 2.495, 20.829], [7.982, 4.277, 18.999], [9.515, 4.232, 22.754], [8.076, 2.488, 20.908], [3.155, 2.489, 23.038], [6.987, 0.736, 22.554], [0.361, 2.47, 20.654], [5.74, 4.238, 24.142], [9.295, 2.434, 19.263], [6.985, 4.238, 22.555], [8.105, 6.017, 20.908], [1.737, 0.739, 22.553], [9.516, 7.735, 22.751], [6.627, 7.742, 20.473], [9.024, 9.192, 17.009], [2.866, 9.469, 20.918], [6.662, 0.706, 20.451], [2.889, 5.994, 20.79], [4.266, 7.738, 22.751], [9.847, 9.484, 24.565], [1.456, 0.752, 20.406], [4.346, 5.808, 16.876], [4.132, 5.971, 18.99], [8.122, 9.41, 20.855], [0.004, 4.23, 18.904], [6.324, 0.839, 16.321], [7.719, 4.099, 16.682], [3.95, 4.158, 15.659], [2.761, 4.222, 18.823], [5.743, 3.584, 14.455], [7.928, 7.668, 18.904], [7.641, 7.693, 16.836], [9.503, 0.684, 14.888], [1.183, 2.594, 16.884], [0.954, 7.435, 16.534], [2.108, 6.14, 14.241], [2.751, 7.811, 18.839], [2.784, 0.681, 18.884], [3.373, 7.828, 14.002], [10.236, 5.189, 14.065]]}, "structure_after_r2SCAN": {"cell_angstrom": [10.5, 10.5, 30.0], "elements": "Si Si O O O O Si Si O Si Si Si O O Si O O O O O Si Si Si O Si Si O O Si Si O Si O O O O O Si Si O O O O O O O O O O O Si O Si O O O Si O O O Si O O O O O O O O Si Si O O O O O O O O Hf Hf O Hf Hf O O Hf O O Hf Hf O O O Hf O O O O O O O Hf O O Hf Hf Hf Hf O O Hf Hf O O O Hf Hf O O O O O O Hf O O Hf Hf O O O O Hf O O Hf O O O Hf O Hf O O Rb Bi Bi O O O Bi Rb Rb Rb O O O Bi O", "tags": "0101000101110111110101010110000011101111000110111011010110100001100110101222221122222221122112121212111111122221122122211121221212122111112211111111111111111111", "positions_angstrom": [[0.085, 1.847, 6.505], [1.036, 8.124, 9.51], [5.733, 1.923, 9.168], [1.615, 1.976, 11.44], [9.48, 2.924, 5.874], [9.494, 8.159, 6.445], [8.336, 3.964, 6.501], [0.764, 8.54, 12.432], [6.788, 7.422, 6.216], [3.264, 2.004, 11.384], [6.745, 1.703, 10.402], [5.638, -0.143, 12.189], [6.843, 3.628, 5.926], [3.449, 6.888, 12.068], [4.82, 7.472, 11.44], [3.831, 2.832, 12.685], [5.964, 6.379, 11.825], [9.851, 9.267, 12.825], [8.656, 5.58, 6.397], [8.091, 7.269, 13.046], [0.212, 9.227, 6.796], [0.505, 3.175, 11.463], [4.4, 2.756, 8.773], [9.827, 2.857, 12.56], [8.275, 7.118, 6.877], [8.817, 7.17, 9.909], [1.239, 8.903, 10.926], [4.267, 8.167, 5.434], [3.259, 9.254, 6.184], [3.869, 7.798, 8.552], [1.657, 8.867, 6.073], [5.261, 3.991, 6.187], [8.623, 3.042, 14.854], [8.288, 5.89, 10.741], [0.453, 6.954, 12.456], [4.216, 2.88, 5.562], [4.993, 8.844, 12.322], [5.384, 2.5, 13.091], [7.513, 6.03, 12.157], [3.588, 3.03, 10.127], [1.594, 2.156, 5.956], [10.28, 0.24, 6.309], [2.362, 7.375, 8.98], [4.789, 7.844, 9.881], [1.835, 8.882, 13.605], [8.092, 7.309, 8.497], [8.279, 1.841, 9.866], [4.074, 0.608, 11.425], [6.347, 2.641, 11.73], [3.715, 9.208, 7.755], [9.067, 3.878, 13.59], [8.439, 8.493, 10.778], [5.203, 6.975, 6.113], [7.78, 4.681, 12.982], [8.313, 3.641, 8.082], [7.238, 9.741, 12.963], [8.344, 8.758, 12.385], [0.012, 2.103, 8.107], [10.399, 6.989, 9.672], [4.516, 6.73, 7.553], [3.172, 1.799, 6.233], [5.078, 5.465, 5.488], [3.427, 1.845, 7.844], [1.286, 4.503, 11.989], [10.239, 3.512, 10.086], [3.462, 0.288, 5.677], [4.916, 3.97, 7.8], [5.52, 0.901, 13.48], [6.517, 0.18, 10.855], [9.313, 2.744, 8.975], [0.928, 5.576, 13.131], [0.502, 9.185, 8.415], [-0.491, 0.084, 18.722], [3.71, 3.566, 22.672], [1.233, 1.81, 24.43], [4.042, 5.315, 24.484], [9.292, 1.808, 24.484], [1.233, 5.313, 24.43], [3.774, 1.95, 16.883], [8.875, 5.26, 19.236], [2.599, 8.812, 22.957], [6.482, 8.814, 24.428], [5.187, 7.061, 24.058], [-0.065, 3.558, 24.059], [3.709, 0.063, 22.673], [1.182, 7.063, 22.471], [-0.066, 7.059, 24.058], [-0.171, 8.844, 20.532], [4.761, -0.04, 18.772], [-0.062, 0.059, 24.06], [7.85, 8.811, 22.956], [-0.173, 5.285, 20.651], [5.021, 5.368, 20.509], [8.962, 0.06, 22.672], [3.627, 1.824, 19.011], [6.432, 7.059, 22.471], [4.773, 7.202, 18.72], [1.233, 8.811, 24.43], [7.494, 0.022, 18.916], [6.484, 5.314, 24.431], [8.398, 1.85, 17.132], [9.936, 7.021, 18.874], [6.108, 3.576, 20.384], [4.78, 3.572, 18.834], [5.043, 1.782, 20.525], [0.924, 7.046, 20.341], [0.975, 3.556, 20.32], [2.598, 5.315, 22.957], [5.184, 0.062, 24.059], [4.041, 8.812, 24.484], [6.48, 1.811, 24.428], [3.554, 8.822, 19.257], [8.856, 8.886, 19.093], [9.292, 5.309, 24.482], [1.182, 3.562, 22.474], [4.994, 8.81, 20.706], [7.849, 1.809, 22.958], [7.849, 5.31, 22.956], [4.039, 1.815, 24.485], [8.478, 5.369, 16.971], [2.354, 1.826, 20.738], [7.475, 3.614, 18.892], [8.96, 3.558, 22.673], [7.544, 1.826, 20.812], [2.599, 1.814, 22.956], [6.432, 0.061, 22.472], [-0.177, 1.804, 20.561], [5.184, 3.563, 24.06], [8.775, 1.77, 19.165], [6.429, 3.563, 22.474], [7.567, 5.344, 20.818], [1.182, 0.064, 22.472], [8.96, 7.061, 22.67], [6.1, 7.087, 20.395], [8.506, 8.575, 16.933], [2.32, 8.808, 20.832], [6.137, 0.045, 20.375], [2.349, 5.321, 20.71], [3.71, 7.064, 22.67], [9.292, 8.809, 24.483], [0.93, 0.089, 20.32], [3.888, 5.229, 16.838], [3.619, 5.32, 18.948], [7.581, 8.74, 20.763], [-0.504, 3.568, 18.806], [5.931, 0.188, 16.374], [7.336, 3.502, 16.551], [3.604, 3.594, 15.62], [2.252, 3.556, 18.734], [5.568, 3.338, 14.468], [7.407, 6.993, 18.814], [7.168, 7.047, 16.751], [9.027, 0.266, 14.96], [0.785, 1.896, 16.835], [0.495, 6.756, 16.451], [2.084, 5.881, 14.232], [2.238, 7.142, 18.771], [2.264, 0.024, 18.786], [3.365, 7.521, 14.034], [10.185, 5.001, 14.015]]}, "run_times": ["melt and quench of 2 cells with the learned potential PET-MAD, 64 runs (160 atoms): 1,852 to 6,949 s each on 4 vCPUs (AMD EPYC, Intel Xeon).", "r²SCAN relaxation, 125 runs (160 atoms): 99 to 931 s each on 16 vCPUs (AMD EPYC, Intel Xeon).", "HSE06 single point, 3 runs (160 atoms): 389 to 431 s each on 16 vCPUs (AMD EPYC)."]}